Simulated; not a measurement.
{"material": "amorphous Hf₀.₇Ga₀.₃O₁.₈₅ on 4H-SiC", "family": "amorphous insulators on GaN and silicon carbide", "design": {"channel": "4H-SiC", "host": "Hf", "guest": "Ga", "share": 0.3, "nitrogen": 0}, "what": "one periodic stack of amorphous Hf₀.₇Ga₀.₃O₁.₈₅ and 4H-SiC(0001), with two interfaces", "formula": "Ga10Hf24C120H24O75Si120", "method": "Quenched from the melt with the learned potential PET-MAD, and partly relaxed in r²SCAN with the channel's inner planes held. The barriers use this stack's line-up, HSE06 edges for the channel, and dielectric-dependent PBE0 edges for the vibrating glass. The channel is two mirrored halves, whose backs are capped with hydrogen and face each other across a gap.", "check_against_measurements": {"summary": "Barriers for holes were compared with 18 photoemission values from three groups, mostly of simple oxides on GaN. A change of insulator within one group's values was 0.63 eV off, against 1.03 eV for predicting no change, but among the metal oxides alone it was hardly better than predicting no change. Barriers for electrons failed the same check (1.6 eV off, no better than no change), and oxynitrides, the interface's own dipole and the other properties are unchecked.", "properties": {"barrier for holes": {"bar": "missed, with an error in a change of 0.63 eV, where 0.5 was allowed and predicting no change gives 1.03", "least_change_taken_as_resolved": "0.65 eV"}}, "failed": {"barrier for electrons": "an error in a change of 1.63 eV, against a bar of 0.50 and 1.60 for predicting no change"}}, "known_limit": "Against 12 measured cases on GaN and SiC, ten of this method's conduction edges were within about 0.8 eV, as often high as low. MgO's was about 3 eV too low, and that of an oxide of Al and Ti 1.5 eV too high. So a change in the barrier for electrons between insulators was no better than predicting none.", "caveats": ["By our own rule, a cell is partly crystallised if its cations' strongest Bragg peak is over half a perfect crystal's. Glassy ones have 0.15 to 0.4 of it, and some lie between.", "The hybrid's gaps of these glasses can miss those of real films by about 2 eV either way. Silica's is 9.9 eV against a measured 8.9 (Afanas'ev and Stesmans, 2000), and MgO's barriers on GaN are 2.3 eV for holes and 0.1 for electrons, against a measured 1.2 and 2.8 (Supardan and colleagues, 2019)."], "against_photoemission": "This very pair wasn't compared. In the check's HfO₂ on 4H-SiC, the insulator's conduction edge over the channel's valence edge is 0.23 eV above one group's measured value, and the barrier for holes is 0.57 eV above one group's measured value. This design may miss by another amount.", "quench_ps": 13.8, "partly_crystallised": false, "strongest_bragg_peak_of_the_cations": 0.298, "barriers_ev": {"electrons": 0.847, "holes": 1.983}, "r2scan_gap_at_one_k_point_ev": 2.394, "largest_force_left_ev_angstrom": 0.071, "structure_from_learned_potential": {"lattice_angstrom": [[9.228, 5.328, 0.0], [-9.228, 5.328, 0.0], [0.0, 0.0, 45.493]], "sites_fractional": [["Si", 0.0033, 0.5022, 0.6035], ["Si", 0.1655, 0.8331, 0.604], ["Si", 0.0028, 0.0026, 0.6023], ["Si", 0.167, 0.3371, 0.6014], ["Si", 0.3342, 0.6718, 0.6032], ["Si", 0.3325, 0.17, 0.6029], ["Si", 0.5044, 0.5011, 0.6028], ["Si", 0.666, 0.8339, 0.602], ["Si", 0.5049, 0.0043, 0.6028], ["Si", 0.6676, 0.3322, 0.6035], ["Si", 0.837, 0.6722, 0.6024], ["Si", 0.8363, 0.1715, 0.6027], ["C", 0.1679, 0.6692, 0.5889], ["C", 0.3338, 0.0017, 0.5905], ["C", 0.1677, 0.1692, 0.5881], ["C", 0.3376, 0.5049, 0.5897], ["C", 0.5008, 0.8357, 0.5886], ["C", 0.5015, 0.3336, 0.5891], ["C", 0.6686, 0.6684, 0.5885], ["C", 0.8343, 0.0018, 0.5895], ["C", 0.6691, 0.1695, 0.5884], ["C", 0.8341, 0.5016, 0.5903], ["C", 0.0027, 0.8361, 0.5885], ["C", 0.0008, 0.3366, 0.5881], ["Si", 0.1669, 0.6672, 0.5474], ["Si", 0.333, 0.0, 0.5478], ["Si", 0.1668, 0.1668, 0.5469], ["Si", 0.3342, 0.5012, 0.5475], ["Si", 0.4999, 0.8336, 0.5471], ["Si", 0.5003, 0.3332, 0.5473], ["Si", 0.6669, 0.6668, 0.5471], ["Si", 0.8335, 0.0003, 0.5474], ["Si", 0.667, 0.1673, 0.5471], ["Si", 0.8333, 0.4999, 0.5478], ["Si", 0.0007, 0.8338, 0.5471], ["Si", 0.9999, 0.334, 0.547], ["C", 0.1667, 0.5, 0.5333], ["C", 0.3333, 0.8333, 0.5333], ["C", 0.1667, 1.0, 0.5333], ["C", 0.3333, 0.3333, 0.5333], ["C", 0.5, 0.6667, 0.5333], ["C", 0.5, 0.1667, 0.5333], ["C", 0.6667, 0.5, 0.5333], ["C", 0.8333, 0.8333, 0.5333], ["C", 0.6667, 1.0, 0.5333], ["C", 0.8333, 0.3333, 0.5333], ["C", 0.0, 0.6667, 0.5333], ["C", 0.0, 0.1667, 0.5333], ["Si", 0.1667, 0.5, 0.4917], ["Si", 0.3333, 0.8333, 0.4917], ["Si", 0.1667, 1.0, 0.4917], ["Si", 0.3333, 0.3333, 0.4917], ["Si", 0.5, 0.6667, 0.4917], ["Si", 0.5, 0.1667, 0.4917], ["Si", 0.6667, 0.5, 0.4917], ["Si", 0.8333, 0.8333, 0.4917], ["Si", 0.6667, 1.0, 0.4917], ["Si", 0.8333, 0.3333, 0.4917], ["Si", 0.0, 0.6667, 0.4917], ["Si", 0.0, 0.1667, 0.4917], ["C", 0.1667, 0.6667, 0.4778], ["C", 0.3333, 0.0, 0.4778], ["C", 0.1667, 0.1667, 0.4778], ["C", 0.3333, 0.5, 0.4778], ["C", 0.5, 0.8333, 0.4778], ["C", 0.5, 0.3333, 0.4778], ["C", 0.6667, 0.6667, 0.4778], ["C", 0.8333, 0.0, 0.4778], ["C", 0.6667, 0.1667, 0.4778], ["C", 0.8333, 0.5, 0.4778], ["C", 0.0, 0.8333, 0.4778], ["C", 0.0, 0.3333, 0.4778], ["Si", 0.1667, 0.6667, 0.4363], ["Si", 0.3333, 0.0, 0.4363], ["Si", 0.1667, 0.1667, 0.4363], ["Si", 0.3333, 0.5, 0.4363], ["Si", 0.5, 0.8333, 0.4363], ["Si", 0.5, 0.3333, 0.4363], ["Si", 0.6667, 0.6667, 0.4363], ["Si", 0.8333, 0.0, 0.4363], ["Si", 0.6667, 0.1667, 0.4363], ["Si", 0.8333, 0.5, 0.4363], ["Si", 0.0, 0.8333, 0.4363], ["Si", 0.0, 0.3333, 0.4363], ["C", 1.0, 0.5, 0.4226], ["C", 0.1667, 0.8333, 0.4226], ["C", 0.0, 0.0, 0.4226], ["C", 0.1667, 0.3333, 0.4226], ["C", 0.3333, 0.6667, 0.4226], ["C", 0.3333, 0.1667, 0.4226], ["C", 0.5, 0.5, 0.4226], ["C", 0.6667, 0.8333, 0.4226], ["C", 0.5, 1.0, 0.4226], ["C", 0.6667, 0.3333, 0.4226], ["C", 0.8333, 0.6667, 0.4226], ["C", 0.8333, 0.1667, 0.4226], ["Si", 1.0, 0.5, 0.381], ["Si", 0.1667, 0.8333, 0.381], ["Si", 0.0, 0.0, 0.381], ["Si", 0.1667, 0.3333, 0.381], ["Si", 0.3333, 0.6667, 0.381], ["Si", 0.3333, 0.1667, 0.381], ["Si", 0.5, 0.5, 0.381], ["Si", 0.6667, 0.8333, 0.381], ["Si", 0.5, 1.0, 0.381], ["Si", 0.6667, 0.3333, 0.381], ["Si", 0.8333, 0.6667, 0.381], ["Si", 0.8333, 0.1667, 0.381], ["C", 0.1667, 0.6667, 0.3671], ["C", 0.3333, 0.0, 0.3671], ["C", 0.1667, 0.1667, 0.3671], ["C", 0.3333, 0.5, 0.3671], ["C", 0.5, 0.8333, 0.3671], ["C", 0.5, 0.3333, 0.3671], ["C", 0.6667, 0.6667, 0.3671], ["C", 0.8333, 0.0, 0.3671], ["C", 0.6667, 0.1667, 0.3671], ["C", 0.8333, 0.5, 0.3671], ["C", 0.0, 0.8333, 0.3671], ["C", 0.0, 0.3333, 0.3671], ["H", 0.1667, 0.6667, 0.3436], ["H", 0.3333, 0.0, 0.3436], ["H", 0.1667, 0.1667, 0.3436], ["H", 0.3333, 0.5, 0.3436], ["H", 0.5, 0.8333, 0.3436], ["H", 0.5, 0.3333, 0.3436], ["H", 0.6667, 0.6667, 0.3436], ["H", 0.8333, 0.0, 0.3436], ["H", 0.6667, 0.1667, 0.3436], ["H", 0.8333, 0.5, 0.3436], ["H", 0.0, 0.8333, 0.3436], ["H", 0.0, 0.3333, 0.3436], ["Si", 0.9984, 0.5051, 0.9997], ["Si", 0.1635, 0.8358, 0.0018], ["Si", 0.0, 0.0037, 0.0006], ["Si", 0.1631, 0.3352, 0.9984], ["Si", 0.3279, 0.6645, 0.9982], ["Si", 0.3306, 0.1647, 0.0012], ["Si", 0.4979, 0.5012, 0.0006], ["Si", 0.6672, 0.8368, 0.0007], ["Si", 0.4959, 0.9987, 0.0012], ["Si", 0.6647, 0.3325, 0.0008], ["Si", 0.8329, 0.6698, 0.9988], ["Si", 0.8286, 0.1676, 0.0011], ["C", 0.1651, 0.6685, 0.0139], ["C", 0.3304, 1.0, 0.0151], ["C", 0.166, 0.1702, 0.0134], ["C", 0.3307, 0.5002, 0.0131], ["C", 0.4969, 0.8309, 0.013], ["C", 0.4979, 0.3341, 0.0139], ["C", 0.6661, 0.668, 0.0131], ["C", 0.8325, 0.002, 0.0146], ["C", 0.6626, 0.1664, 0.0145], ["C", 0.8314, 0.5023, 0.013], ["C", 0.9964, 0.8346, 0.0141], ["C", 0.9978, 0.3368, 0.0131], ["Si", 0.1666, 0.6667, 0.0553], ["Si", 0.3328, 1.0, 0.056], ["Si", 0.1666, 0.1677, 0.0552], ["Si", 0.3327, 0.5, 0.0549], ["Si", 0.4991, 0.8324, 0.055], ["Si", 0.4995, 0.3334, 0.0555], ["Si", 0.6669, 0.667, 0.0552], ["Si", 0.8332, 0.0002, 0.0556], ["Si", 0.666, 0.1667, 0.0557], ["Si", 0.8334, 0.5007, 0.0551], ["Si", 0.9989, 0.8333, 0.0555], ["Si", 1.0, 0.3343, 0.055], ["C", 0.1667, 0.5, 0.0691], ["C", 0.3333, 0.8333, 0.0691], ["C", 0.1667, 1.0, 0.0691], ["C", 0.3333, 0.3333, 0.0691], ["C", 0.5, 0.6667, 0.0691], ["C", 0.5, 0.1667, 0.0691], ["C", 0.6667, 0.5, 0.0691], ["C", 0.8333, 0.8333, 0.0691], ["C", 0.6667, 1.0, 0.0691], ["C", 0.8333, 0.3333, 0.0691], ["C", 0.0, 0.6667, 0.0691], ["C", 0.0, 0.1667, 0.0691], ["Si", 0.1667, 0.5, 0.1107], ["Si", 0.3333, 0.8333, 0.1107], ["Si", 0.1667, 1.0, 0.1107], ["Si", 0.3333, 0.3333, 0.1107], ["Si", 0.5, 0.6667, 0.1107], ["Si", 0.5, 0.1667, 0.1107], ["Si", 0.6667, 0.5, 0.1107], ["Si", 0.8333, 0.8333, 0.1107], ["Si", 0.6667, 1.0, 0.1107], ["Si", 0.8333, 0.3333, 0.1107], ["Si", 0.0, 0.6667, 0.1107], ["Si", 0.0, 0.1667, 0.1107], ["C", 0.1667, 0.6667, 0.1246], ["C", 0.3333, 0.0, 0.1246], ["C", 0.1667, 0.1667, 0.1246], ["C", 0.3333, 0.5, 0.1246], ["C", 0.5, 0.8333, 0.1246], ["C", 0.5, 0.3333, 0.1246], ["C", 0.6667, 0.6667, 0.1246], ["C", 0.8333, 0.0, 0.1246], ["C", 0.6667, 0.1667, 0.1246], ["C", 0.8333, 0.5, 0.1246], ["C", 0.0, 0.8333, 0.1246], ["C", 0.0, 0.3333, 0.1246], ["Si", 0.1667, 0.6667, 0.166], ["Si", 0.3333, 0.0, 0.166], ["Si", 0.1667, 0.1667, 0.166], ["Si", 0.3333, 0.5, 0.166], ["Si", 0.5, 0.8333, 0.166], ["Si", 0.5, 0.3333, 0.166], ["Si", 0.6667, 0.6667, 0.166], ["Si", 0.8333, 0.0, 0.166], ["Si", 0.6667, 0.1667, 0.166], ["Si", 0.8333, 0.5, 0.166], ["Si", 0.0, 0.8333, 0.166], ["Si", 0.0, 0.3333, 0.166], ["C", 1.0, 0.5, 0.1798], ["C", 0.1667, 0.8333, 0.1798], ["C", 0.0, 0.0, 0.1798], ["C", 0.1667, 0.3333, 0.1798], ["C", 0.3333, 0.6667, 0.1798], ["C", 0.3333, 0.1667, 0.1798], ["C", 0.5, 0.5, 0.1798], ["C", 0.6667, 0.8333, 0.1798], ["C", 0.5, 1.0, 0.1798], ["C", 0.6667, 0.3333, 0.1798], ["C", 0.8333, 0.6667, 0.1798], ["C", 0.8333, 0.1667, 0.1798], ["Si", 1.0, 0.5, 0.2214], ["Si", 0.1667, 0.8333, 0.2214], ["Si", 0.0, 0.0, 0.2214], ["Si", 0.1667, 0.3333, 0.2214], ["Si", 0.3333, 0.6667, 0.2214], ["Si", 0.3333, 0.1667, 0.2214], ["Si", 0.5, 0.5, 0.2214], ["Si", 0.6667, 0.8333, 0.2214], ["Si", 0.5, 1.0, 0.2214], ["Si", 0.6667, 0.3333, 0.2214], ["Si", 0.8333, 0.6667, 0.2214], ["Si", 0.8333, 0.1667, 0.2214], ["C", 0.1667, 0.6667, 0.2352], ["C", 0.3333, 0.0, 0.2352], ["C", 0.1667, 0.1667, 0.2352], ["C", 0.3333, 0.5, 0.2352], ["C", 0.5, 0.8333, 0.2352], ["C", 0.5, 0.3333, 0.2352], ["C", 0.6667, 0.6667, 0.2352], ["C", 0.8333, 0.0, 0.2352], ["C", 0.6667, 0.1667, 0.2352], ["C", 0.8333, 0.5, 0.2352], ["C", 0.0, 0.8333, 0.2352], ["C", 0.0, 0.3333, 0.2352], ["H", 0.1667, 0.6667, 0.2588], ["H", 0.3333, 0.0, 0.2588], ["H", 0.1667, 0.1667, 0.2588], ["H", 0.3333, 0.5, 0.2588], ["H", 0.5, 0.8333, 0.2588], ["H", 0.5, 0.3333, 0.2588], ["H", 0.6667, 0.6667, 0.2588], ["H", 0.8333, 0.0, 0.2588], ["H", 0.6667, 0.1667, 0.2588], ["H", 0.8333, 0.5, 0.2588], ["H", 0.0, 0.8333, 0.2588], ["H", 0.0, 0.3333, 0.2588], ["O", 0.9601, 0.8555, 0.8219], ["Hf", 0.6064, 0.5299, 0.764], ["Hf", 0.3376, 0.9617, 0.9361], ["Hf", 0.5048, 0.3253, 0.9415], ["Ga", 0.0135, 0.8423, 0.6646], ["Ga", 0.7987, 0.6764, 0.8218], ["O", 0.8161, 0.1561, 0.9657], ["Ga", 0.5094, 0.1295, 0.8797], ["O", 0.1573, 0.8431, 0.9657], ["O", 0.5037, 0.9953, 0.8515], ["O", 0.7952, 0.5197, 0.8027], ["Hf", 0.1464, 0.1927, 0.6658], ["O", 0.1843, 0.77, 0.9169], ["O", 0.6204, 0.4933, 0.9135], ["O", 0.7022, 0.9131, 0.8592], ["O", 0.8376, 0.1831, 0.6382], ["O", 0.7076, 0.2977, 0.8843], ["O", 0.665, 0.4981, 0.6868], ["O", 0.5291, 0.6583, 0.7471], ["O", 0.1542, 0.3415, 0.9624], ["Hf", 0.9727, 0.9989, 0.7181], ["O", 0.5072, 0.5009, 0.9637], ["O", 0.5333, 0.1756, 0.6907], ["O", 0.414, 0.3842, 0.7427], ["O", 0.8597, 0.3604, 0.7027], ["O", 0.1618, 0.3342, 0.6366], ["O", 0.5263, 0.4992, 0.6389], ["O", 0.0833, 0.4712, 0.9048], ["O", 0.9455, 0.3688, 0.768], ["O", 0.3304, 0.1854, 0.6394], ["Ga", 0.8341, 0.5236, 0.7069], ["O", 0.668, 0.0148, 0.6886], ["O", 0.3393, 0.8399, 0.6911], ["Ga", 0.7502, 0.4925, 0.8863], ["O", 0.0021, 0.0142, 0.9647], ["O", 0.0167, 0.5105, 0.6391], ["Ga", 0.9097, 0.3171, 0.8809], ["O", 0.4215, 0.1989, 0.8517], ["O", 0.8432, 0.6949, 0.6385], ["O", 0.3094, 0.6492, 0.9624], ["O", 0.3162, 0.7024, 0.8603], ["O", 0.687, 0.5366, 0.8515], ["O", 0.0011, 0.6738, 0.6896], ["Hf", 0.6079, 0.8607, 0.7644], ["Hf", 0.3667, 0.5157, 0.7171], ["Hf", 0.0379, 0.3506, 0.7306], ["O", 0.0068, 0.5244, 0.9627], ["O", 0.8818, 0.187, 0.8497], ["Hf", 0.5889, 0.3395, 0.8262], ["O", 0.484, 0.9616, 0.9064], ["O", 0.1494, 0.8191, 0.6404], ["O", 0.1768, 0.8434, 0.8548], ["O", 0.6504, 0.8179, 0.6384], ["O", 0.7647, 0.543, 0.7419], ["O", 0.3337, 0.3396, 0.6876], ["Hf", 0.2699, 0.1818, 0.7624], ["O", 0.4791, 0.9894, 0.9658], ["O", 0.2249, 0.4908, 0.7471], ["Hf", 0.8606, 0.0326, 0.9405], ["O", 0.7088, 0.2514, 0.8172], ["O", 0.0648, 0.0493, 0.8693], ["Hf", 0.6512, 0.6862, 0.9321], ["O", 0.1331, 0.6428, 0.8065], ["Hf", 0.9462, 0.4613, 0.8049], ["Hf", 0.1778, 0.0249, 0.8375], ["Hf", 0.4954, 0.3166, 0.6683], ["Ga", 0.4283, 0.009, 0.717], ["Hf", 0.1547, 0.6425, 0.6695], ["O", 0.8024, 0.8628, 0.9129], ["O", 0.9984, 0.1818, 0.6952], ["Hf", 0.3104, 0.8263, 0.8197], ["O", 0.5108, 0.679, 0.688], ["O", 0.0966, 0.1997, 0.7453], ["Ga", 0.1529, 0.4928, 0.9428], ["O", 0.6827, 0.8428, 0.9642], ["O", 0.4993, 0.6868, 0.9095], ["O", 0.9636, 0.4792, 0.8542], ["O", 0.5225, 0.9483, 0.7422], ["O", 0.8495, 0.8236, 0.6895], ["O", 0.1258, 0.0111, 0.6886], ["O", 0.6572, 0.3281, 0.9646], ["Hf", 0.9381, 0.9578, 0.7853], ["O", 0.5224, 0.0073, 0.6385], ["O", 0.4846, 0.3503, 0.7927], ["Hf", 0.6789, 0.6769, 0.6667], ["Hf", 0.507, 0.8545, 0.6674], ["O", 0.0173, 0.0065, 0.6384], ["Hf", 0.506, 0.8249, 0.88], ["Hf", 0.6904, 0.0569, 0.8265], ["O", 0.1339, 0.12, 0.8023], ["Hf", 0.7327, 0.2052, 0.6719], ["O", 0.7886, 0.0189, 0.7943], ["O", 0.2936, 0.9873, 0.8053], ["O", 0.8064, 0.9236, 0.7465], ["O", 0.3323, 0.6897, 0.6397], ["O", 0.1756, 0.5008, 0.6949], ["O", 0.3382, 0.1575, 0.965], ["Ga", 0.0039, 0.6827, 0.9411], ["O", 0.9241, 0.6232, 0.9024], ["O", 0.5086, 0.8667, 0.8039], ["O", 0.3481, 0.0883, 0.74], ["O", 0.898, 0.1586, 0.905], ["Ga", 0.8944, 0.0402, 0.8726], ["O", 0.0642, 0.9554, 0.7536], ["O", 0.4167, 0.1561, 0.9129], ["Hf", 0.1175, 0.6571, 0.8777], ["O", 0.7065, 0.7164, 0.792], ["O", 0.6579, 0.3157, 0.6402], ["O", 0.8402, 0.6753, 0.9619]]}, "structure_after_r2scan": {"lattice_angstrom": [[9.228, 5.328, 0.0], [-9.228, 5.328, 0.0], [0.0, 0.0, 45.493]], "sites_fractional": [["Si", 0.003, 0.5001, 0.603], ["Si", 0.1651, 0.831, 0.6036], ["Si", 0.0027, 0.0008, 0.6019], ["Si", 0.1664, 0.3347, 0.6011], ["Si", 0.3334, 0.6695, 0.6028], ["Si", 0.3323, 0.168, 0.6024], ["Si", 0.5042, 0.4987, 0.6025], ["Si", 0.6655, 0.8311, 0.6017], ["Si", 0.5054, 0.0021, 0.6026], ["Si", 0.6672, 0.3299, 0.603], ["Si", 0.8368, 0.6703, 0.602], ["Si", 0.8362, 0.1693, 0.6021], ["C", 0.1675, 0.6674, 0.5886], ["C", 0.3342, 0.9999, 0.5905], ["C", 0.1676, 0.1676, 0.5878], ["C", 0.3371, 0.5028, 0.5897], ["C", 0.5005, 0.8337, 0.5884], ["C", 0.5013, 0.3317, 0.5888], ["C", 0.6682, 0.6664, 0.5883], ["C", 0.8339, 0.9995, 0.5894], ["C", 0.6689, 0.1674, 0.5881], ["C", 0.834, 0.5, 0.5901], ["C", 0.0026, 0.8346, 0.5882], ["C", 0.0008, 0.3348, 0.5878], ["Si", 0.1667, 0.6668, 0.5473], ["Si", 0.3332, 0.9997, 0.5478], ["Si", 0.1668, 0.1665, 0.5468], ["Si", 0.3343, 0.5009, 0.5475], ["Si", 0.4998, 0.8332, 0.5471], ["Si", 0.5002, 0.3328, 0.5472], ["Si", 0.6668, 0.6664, 0.547], ["Si", 0.8333, 0.9998, 0.5474], ["Si", 0.667, 0.1669, 0.547], ["Si", 0.8333, 0.4996, 0.5477], ["Si", 0.0007, 0.8335, 0.547], ["Si", 0.9998, 0.3337, 0.5469], ["C", 0.1667, 0.5, 0.5333], ["C", 0.3333, 0.8333, 0.5333], ["C", 0.1667, 1.0, 0.5333], ["C", 0.3333, 0.3333, 0.5333], ["C", 0.5, 0.6667, 0.5333], ["C", 0.5, 0.1667, 0.5333], ["C", 0.6667, 0.5, 0.5333], ["C", 0.8333, 0.8333, 0.5333], ["C", 0.6667, 1.0, 0.5333], ["C", 0.8333, 0.3333, 0.5333], ["C", 0.0, 0.6667, 0.5333], ["C", 0.0, 0.1667, 0.5333], ["Si", 0.1667, 0.5, 0.4917], ["Si", 0.3333, 0.8333, 0.4917], ["Si", 0.1667, 1.0, 0.4917], ["Si", 0.3333, 0.3333, 0.4917], ["Si", 0.5, 0.6667, 0.4917], ["Si", 0.5, 0.1667, 0.4917], ["Si", 0.6667, 0.5, 0.4917], ["Si", 0.8333, 0.8333, 0.4917], ["Si", 0.6667, 1.0, 0.4917], ["Si", 0.8333, 0.3333, 0.4917], ["Si", 0.0, 0.6667, 0.4917], ["Si", 0.0, 0.1667, 0.4917], ["C", 0.1667, 0.6667, 0.4778], ["C", 0.3333, 0.0, 0.4778], ["C", 0.1667, 0.1667, 0.4778], ["C", 0.3333, 0.5, 0.4778], ["C", 0.5, 0.8333, 0.4778], ["C", 0.5, 0.3333, 0.4778], ["C", 0.6667, 0.6667, 0.4778], ["C", 0.8333, 0.0, 0.4778], ["C", 0.6667, 0.1667, 0.4778], ["C", 0.8333, 0.5, 0.4778], ["C", 0.0, 0.8333, 0.4778], ["C", 0.0, 0.3333, 0.4778], ["Si", 0.1667, 0.6667, 0.4363], ["Si", 0.3333, 0.0, 0.4363], ["Si", 0.1667, 0.1667, 0.4363], ["Si", 0.3333, 0.5, 0.4363], ["Si", 0.5, 0.8333, 0.4363], ["Si", 0.5, 0.3333, 0.4363], ["Si", 0.6667, 0.6667, 0.4363], ["Si", 0.8333, 0.0, 0.4363], ["Si", 0.6667, 0.1667, 0.4363], ["Si", 0.8333, 0.5, 0.4363], ["Si", 0.0, 0.8333, 0.4363], ["Si", 0.0, 0.3333, 0.4363], ["C", 1.0, 0.5, 0.4226], ["C", 0.1667, 0.8333, 0.4226], ["C", 0.0, 0.0, 0.4226], ["C", 0.1667, 0.3333, 0.4226], ["C", 0.3333, 0.6667, 0.4226], ["C", 0.3333, 0.1667, 0.4226], ["C", 0.5, 0.5, 0.4226], ["C", 0.6667, 0.8333, 0.4226], ["C", 0.5, 1.0, 0.4226], ["C", 0.6667, 0.3333, 0.4226], ["C", 0.8333, 0.6667, 0.4226], ["C", 0.8333, 0.1667, 0.4226], ["Si", 1.0, 0.5, 0.381], ["Si", 0.1667, 0.8333, 0.381], ["Si", 0.0, 0.0, 0.381], ["Si", 0.1667, 0.3333, 0.381], ["Si", 0.3333, 0.6667, 0.381], ["Si", 0.3333, 0.1667, 0.381], ["Si", 0.5, 0.5, 0.381], ["Si", 0.6667, 0.8333, 0.381], ["Si", 0.5, 1.0, 0.381], ["Si", 0.6667, 0.3333, 0.381], ["Si", 0.8333, 0.6667, 0.381], ["Si", 0.8333, 0.1667, 0.381], ["C", 0.1667, 0.6667, 0.3671], ["C", 0.3333, 0.0, 0.3671], ["C", 0.1667, 0.1667, 0.3671], ["C", 0.3333, 0.5, 0.3671], ["C", 0.5, 0.8333, 0.3671], ["C", 0.5, 0.3333, 0.3671], ["C", 0.6667, 0.6667, 0.3671], ["C", 0.8333, 0.0, 0.3671], ["C", 0.6667, 0.1667, 0.3671], ["C", 0.8333, 0.5, 0.3671], ["C", 0.0, 0.8333, 0.3671], ["C", 0.0, 0.3333, 0.3671], ["H", 0.1667, 0.6667, 0.3436], ["H", 0.3333, 0.0, 0.3436], ["H", 0.1667, 0.1667, 0.3436], ["H", 0.3333, 0.5, 0.3436], ["H", 0.5, 0.8333, 0.3436], ["H", 0.5, 0.3333, 0.3436], ["H", 0.6667, 0.6667, 0.3436], ["H", 0.8333, 0.0, 0.3436], ["H", 0.6667, 0.1667, 0.3436], ["H", 0.8333, 0.5, 0.3436], ["H", 0.0, 0.8333, 0.3436], ["H", 0.0, 0.3333, 0.3436], ["Si", 0.9991, 0.5021, 0.9997], ["Si", 0.1639, 0.8337, 0.0014], ["Si", 0.0008, 0.0014, 0.0005], ["Si", 0.1641, 0.3327, 0.9987], ["Si", 0.3284, 0.6626, 0.9982], ["Si", 0.3304, 0.1621, 0.0009], ["Si", 0.4982, 0.4989, 0.0001], ["Si", 0.667, 0.8339, 0.0003], ["Si", 0.4966, 0.9968, 0.001], ["Si", 0.665, 0.3303, 0.0004], ["Si", 0.8341, 0.6673, 0.9986], ["Si", 0.8293, 0.166, 0.0007], ["C", 0.1654, 0.6668, 0.0138], ["C", 0.331, 0.9979, 0.0149], ["C", 0.1665, 0.1678, 0.0135], ["C", 0.3318, 0.4986, 0.0131], ["C", 0.4977, 0.8294, 0.0129], ["C", 0.4982, 0.3321, 0.0137], ["C", 0.6667, 0.6659, 0.0128], ["C", 0.8326, 0.9999, 0.0143], ["C", 0.6633, 0.1648, 0.0143], ["C", 0.8319, 0.4999, 0.0128], ["C", 0.9971, 0.8327, 0.0139], ["C", 0.9983, 0.3344, 0.0131], ["Si", 0.1667, 0.6665, 0.0552], ["Si", 0.3328, 0.9995, 0.0558], ["Si", 0.1667, 0.1673, 0.0552], ["Si", 0.3329, 0.4997, 0.0549], ["Si", 0.4992, 0.832, 0.055], ["Si", 0.4994, 0.333, 0.0553], ["Si", 0.667, 0.6665, 0.055], ["Si", 0.8331, 0.9998, 0.0555], ["Si", 0.666, 0.1663, 0.0556], ["Si", 0.8333, 0.5002, 0.055], ["Si", 0.999, 0.8329, 0.0554], ["Si", 0.9999, 0.3339, 0.055], ["C", 0.1667, 0.5, 0.0691], ["C", 0.3333, 0.8333, 0.0691], ["C", 0.1667, 1.0, 0.0691], ["C", 0.3333, 0.3333, 0.0691], ["C", 0.5, 0.6667, 0.0691], ["C", 0.5, 0.1667, 0.0691], ["C", 0.6667, 0.5, 0.0691], ["C", 0.8333, 0.8333, 0.0691], ["C", 0.6667, 1.0, 0.0691], ["C", 0.8333, 0.3333, 0.0691], ["C", 0.0, 0.6667, 0.0691], ["C", 0.0, 0.1667, 0.0691], ["Si", 0.1667, 0.5, 0.1107], ["Si", 0.3333, 0.8333, 0.1107], ["Si", 0.1667, 1.0, 0.1107], ["Si", 0.3333, 0.3333, 0.1107], ["Si", 0.5, 0.6667, 0.1107], ["Si", 0.5, 0.1667, 0.1107], ["Si", 0.6667, 0.5, 0.1107], ["Si", 0.8333, 0.8333, 0.1107], ["Si", 0.6667, 1.0, 0.1107], ["Si", 0.8333, 0.3333, 0.1107], ["Si", 0.0, 0.6667, 0.1107], ["Si", 0.0, 0.1667, 0.1107], ["C", 0.1667, 0.6667, 0.1246], ["C", 0.3333, 0.0, 0.1246], ["C", 0.1667, 0.1667, 0.1246], ["C", 0.3333, 0.5, 0.1246], ["C", 0.5, 0.8333, 0.1246], ["C", 0.5, 0.3333, 0.1246], ["C", 0.6667, 0.6667, 0.1246], ["C", 0.8333, 0.0, 0.1246], ["C", 0.6667, 0.1667, 0.1246], ["C", 0.8333, 0.5, 0.1246], ["C", 0.0, 0.8333, 0.1246], ["C", 0.0, 0.3333, 0.1246], ["Si", 0.1667, 0.6667, 0.166], ["Si", 0.3333, 0.0, 0.166], ["Si", 0.1667, 0.1667, 0.166], ["Si", 0.3333, 0.5, 0.166], ["Si", 0.5, 0.8333, 0.166], ["Si", 0.5, 0.3333, 0.166], ["Si", 0.6667, 0.6667, 0.166], ["Si", 0.8333, 0.0, 0.166], ["Si", 0.6667, 0.1667, 0.166], ["Si", 0.8333, 0.5, 0.166], ["Si", 0.0, 0.8333, 0.166], ["Si", 0.0, 0.3333, 0.166], ["C", 1.0, 0.5, 0.1798], ["C", 0.1667, 0.8333, 0.1798], ["C", 0.0, 0.0, 0.1798], ["C", 0.1667, 0.3333, 0.1798], ["C", 0.3333, 0.6667, 0.1798], ["C", 0.3333, 0.1667, 0.1798], ["C", 0.5, 0.5, 0.1798], ["C", 0.6667, 0.8333, 0.1798], ["C", 0.5, 1.0, 0.1798], ["C", 0.6667, 0.3333, 0.1798], ["C", 0.8333, 0.6667, 0.1798], ["C", 0.8333, 0.1667, 0.1798], ["Si", 1.0, 0.5, 0.2214], ["Si", 0.1667, 0.8333, 0.2214], ["Si", 0.0, 0.0, 0.2214], ["Si", 0.1667, 0.3333, 0.2214], ["Si", 0.3333, 0.6667, 0.2214], ["Si", 0.3333, 0.1667, 0.2214], ["Si", 0.5, 0.5, 0.2214], ["Si", 0.6667, 0.8333, 0.2214], ["Si", 0.5, 1.0, 0.2214], ["Si", 0.6667, 0.3333, 0.2214], ["Si", 0.8333, 0.6667, 0.2214], ["Si", 0.8333, 0.1667, 0.2214], ["C", 0.1667, 0.6667, 0.2352], ["C", 0.3333, 0.0, 0.2352], ["C", 0.1667, 0.1667, 0.2352], ["C", 0.3333, 0.5, 0.2352], ["C", 0.5, 0.8333, 0.2352], ["C", 0.5, 0.3333, 0.2352], ["C", 0.6667, 0.6667, 0.2352], ["C", 0.8333, 0.0, 0.2352], ["C", 0.6667, 0.1667, 0.2352], ["C", 0.8333, 0.5, 0.2352], ["C", 0.0, 0.8333, 0.2352], ["C", 0.0, 0.3333, 0.2352], ["H", 0.1667, 0.6667, 0.2588], ["H", 0.3333, 0.0, 0.2588], ["H", 0.1667, 0.1667, 0.2588], ["H", 0.3333, 0.5, 0.2588], ["H", 0.5, 0.8333, 0.2588], ["H", 0.5, 0.3333, 0.2588], ["H", 0.6667, 0.6667, 0.2588], ["H", 0.8333, 0.0, 0.2588], ["H", 0.6667, 0.1667, 0.2588], ["H", 0.8333, 0.5, 0.2588], ["H", 0.0, 0.8333, 0.2588], ["H", 0.0, 0.3333, 0.2588], ["O", 0.9693, 0.8329, 0.8207], ["Hf", 0.6057, 0.515, 0.7639], ["Hf", 0.3393, 0.9535, 0.9361], ["Hf", 0.5025, 0.3185, 0.9415], ["Ga", 0.0125, 0.8372, 0.6638], ["Ga", 0.8074, 0.6556, 0.8216], ["O", 0.8187, 0.1551, 0.9653], ["Ga", 0.5136, 0.1147, 0.8798], ["O", 0.1576, 0.8387, 0.9651], ["O", 0.5097, 0.9796, 0.8517], ["O", 0.8022, 0.4995, 0.8023], ["Hf", 0.1465, 0.1889, 0.6652], ["O", 0.1857, 0.7584, 0.9169], ["O", 0.6248, 0.4843, 0.9132], ["O", 0.702, 0.8908, 0.8594], ["O", 0.8384, 0.1795, 0.6376], ["O", 0.7121, 0.2815, 0.8837], ["O", 0.6659, 0.4919, 0.686], ["O", 0.531, 0.6469, 0.7476], ["O", 0.1576, 0.3363, 0.9627], ["Hf", 0.9726, 0.9919, 0.7172], ["O", 0.509, 0.4969, 0.9633], ["O", 0.5316, 0.1671, 0.69], ["O", 0.4137, 0.3734, 0.7429], ["O", 0.8604, 0.3545, 0.7015], ["O", 0.1604, 0.3294, 0.6364], ["O", 0.527, 0.4949, 0.6385], ["O", 0.09, 0.4581, 0.9052], ["O", 0.9454, 0.3514, 0.7673], ["O", 0.3299, 0.1829, 0.6389], ["Ga", 0.8337, 0.5161, 0.706], ["O", 0.6697, 0.0081, 0.6878], ["O", 0.339, 0.8338, 0.6905], ["Ga", 0.7524, 0.475, 0.8868], ["O", 0.0029, 0.0097, 0.9646], ["O", 0.0164, 0.5065, 0.6387], ["Ga", 0.9141, 0.2987, 0.8806], ["O", 0.4264, 0.1803, 0.851], ["O", 0.8427, 0.6925, 0.638], ["O", 0.3105, 0.6474, 0.9624], ["O", 0.3204, 0.6842, 0.8607], ["O", 0.6944, 0.5171, 0.8511], ["O", 0.9997, 0.6672, 0.6888], ["Hf", 0.6103, 0.8502, 0.7637], ["Hf", 0.3686, 0.5072, 0.7169], ["Hf", 0.0385, 0.342, 0.7294], ["O", 0.0077, 0.5178, 0.9626], ["O", 0.8844, 0.1643, 0.8501], ["Hf", 0.5956, 0.3211, 0.826], ["O", 0.4823, 0.9464, 0.9065], ["O", 0.1484, 0.8148, 0.6399], ["O", 0.1799, 0.8227, 0.8545], ["O", 0.6481, 0.8113, 0.6381], ["O", 0.7623, 0.5298, 0.7412], ["O", 0.3346, 0.334, 0.6873], ["Hf", 0.2661, 0.1671, 0.7617], ["O", 0.4822, 0.987, 0.9655], ["O", 0.2246, 0.4839, 0.7461], ["Hf", 0.8587, 0.0253, 0.9415], ["O", 0.7142, 0.2309, 0.8167], ["O", 0.0644, 0.0275, 0.8682], ["Hf", 0.6584, 0.678, 0.9324], ["O", 0.1367, 0.6195, 0.8061], ["Hf", 0.9489, 0.4377, 0.805], ["Hf", 0.1793, 0.0032, 0.8367], ["Hf", 0.495, 0.3095, 0.6678], ["Ga", 0.4293, 0.9999, 0.7166], ["Hf", 0.1542, 0.6356, 0.6691], ["O", 0.8078, 0.8569, 0.9125], ["O", 0.9945, 0.1729, 0.6944], ["Hf", 0.3112, 0.8026, 0.8196], ["O", 0.5102, 0.6725, 0.6879], ["O", 0.1032, 0.1939, 0.7431], ["Ga", 0.1567, 0.4875, 0.9434], ["O", 0.6827, 0.8371, 0.9637], ["O", 0.5039, 0.6734, 0.9099], ["O", 0.9708, 0.46, 0.8544], ["O", 0.5248, 0.9367, 0.7412], ["O", 0.8493, 0.8184, 0.6886], ["O", 0.1262, 0.0057, 0.688], ["O", 0.6565, 0.3249, 0.9642], ["Hf", 0.9344, 0.9316, 0.7847], ["O", 0.526, 0.0039, 0.6383], ["O", 0.4934, 0.3389, 0.7931], ["Hf", 0.6774, 0.6703, 0.6663], ["Hf", 0.507, 0.8482, 0.667], ["O", 0.0182, 0.0039, 0.6379], ["Hf", 0.5077, 0.8096, 0.8805], ["Hf", 0.6951, 0.0368, 0.8269], ["O", 0.1341, 0.0984, 0.8016], ["Hf", 0.7312, 0.197, 0.6709], ["O", 0.7922, 0.0011, 0.794], ["O", 0.2943, 0.9625, 0.8051], ["O", 0.8067, 0.9085, 0.7457], ["O", 0.3311, 0.6871, 0.6392], ["O", 0.1768, 0.4932, 0.6938], ["O", 0.3371, 0.1535, 0.9646], ["Ga", 0.0063, 0.6746, 0.941], ["O", 0.9265, 0.608, 0.9023], ["O", 0.5115, 0.8485, 0.8037], ["O", 0.3515, 0.0791, 0.7399], ["O", 0.9016, 0.1454, 0.9051], ["Ga", 0.8932, 0.0143, 0.8745], ["O", 0.0662, 0.9482, 0.7523], ["O", 0.4236, 0.1483, 0.9128], ["Hf", 0.1215, 0.6394, 0.8783], ["O", 0.7217, 0.7037, 0.7914], ["O", 0.6559, 0.3104, 0.6396], ["O", 0.8422, 0.6707, 0.9615]]}, "definitions": "The barrier for holes is the channel's valence edge less the insulator's, and that for electrons is the insulator's conduction edge less the channel's. By our own rule, the glass's valence edge passes over one filled level for every 20 anions, which in oxides usually puts it 0.2 to 0.7 eV under the highest, and with nitrogen can put it further. Its conduction edge passes over up to as many empty levels that are spread over fewer than ten atoms.", "run_times": ["r²SCAN and HSE06 on the channel's crystal (8 atoms): 8 s on 16 vCPUs (Intel Xeon).", "melt, quench and vibrations of the glass with PET-MAD, 6 runs (114 atoms): 1,248 to 3,515 s each on 4 vCPUs (AMD EPYC, Intel Xeon).", "r²SCAN relaxation of the glass in the DFT code, 6 runs (114 atoms): 141 to 385 s each on 16 vCPUs (AMD EPYC).", "levels of the glass in the DFT code, once with HSE06 and twice with dielectric-dependent PBE0, 6 runs (114 atoms): 635 to 1,113 s each on 16 vCPUs (AMD EPYC, Intel Xeon).", "melt and quench of the insulator on the channel with PET-MAD, 10 runs (277 atoms): 1,128 to 1,745 s each on 16 vCPUs (AMD EPYC).", "r²SCAN relaxation of the stack in the DFT code, 10 runs (373 atoms): 254 to 435 s each on 16 vCPUs (Intel Xeon)."]}